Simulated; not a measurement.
{"formula": "Zr5BN4", "space_group": "I4/m", "property": "electric field gradients and quadrupole couplings", "method": {"name": "r²SCAN", "program": "dft", "known_error": "In our tests on 74 crystals, 83 quadrupole couplings of various elements lay typically 10% from the measured ones, and within 25% four times in five, though small ones can be far off."}, "notes": ["The gradients are for atoms at rest. Vzz is the tensor's principal value of largest size. A coupling is the size of eQVzz/h, for the isotope's tabulated quadrupole moment Q (Stone, IAEA, INDC(NDS)-0833, 2021). A site's number counts its element's sites in the structure's order."], "caution": "Some of these results are doubtful; see the notes after them.", "values": {"sites": {"Zr1": {"Vzz_1e21_V_per_m2": -11.3, "asymmetry": 0.0, "isotope": "91Zr", "quadrupole_coupling_size_MHz": 48.2, "highest_NQR_line_MHz": 14.5}, "Zr2": {"Vzz_1e21_V_per_m2": -5.68, "asymmetry": 0.01, "isotope": "91Zr", "quadrupole_coupling_size_MHz": 24.2, "highest_NQR_line_MHz": 7.25}, "B": {"Vzz_1e21_V_per_m2": 0.43, "asymmetry": 0.0, "Vzz_axis": "along c (towards a neighbouring Zr)", "isotope": "11B", "quadrupole_coupling_size_MHz": 0.423, "highest_NQR_line_MHz": 0.212}, "N": {"Vzz_1e21_V_per_m2": 0.49, "asymmetry": 0.31, "isotope": "14N", "quadrupole_coupling_size_MHz": 0.24, "highest_NQR_line_MHz": 0.198}}}, "structure": {"cell": {"a": 7.36, "c": 4.629}, "sites": [["Zr", "2a", 0, 0, 0], ["Zr", "8h", 0.1989, 0.4009, 0], ["B", "2b", 0, 0, 0.5], ["N", "8h", 0.1024, 0.6983, 0]], "relaxed_in": "r²SCAN", "starting_structure": "a calculated one from the Alexandria database"}, "ground_state": {"method": "r²SCAN", "program": "dft", "energy_above_hull_meV_per_atom": 20, "magnetic_order": "none"}, "notes_on_the_results": {"notes": ["By Löwdin's projections, B's p orbital along the axis of Vzz holds 0.89 electrons, and the two across it 0.97 each on average. These counts move charge from anions to cations, so they compare only between sites with like neighbours, and to about 0.03 electron. In our tests an imbalance of under 0.2 electron followed the gradient poorly.", "At Zr1, Zr2 and N, a coarser mesh of k-points may change the gradient by up to a quarter, or by 0.04 × 10²¹ V/m² where it is small."]}, "run_times": {"this_property": ["r²SCAN single point with electric field gradients, 2 runs (10 atoms): 8 s (1,440 k-points) and 12 s (3,072 k-points) on 16 vCPUs (AMD EPYC).", "r²SCAN single point (10 atoms, 768 k-points): 16 s on 4 vCPUs (AMD EPYC).", "Together these used 6.4 vCPU-minutes."]}}